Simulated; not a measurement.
{"formula": "Sr3CoNb2O9", "space_group": "C2/m", "property": "a calculation that gave no result", "of": {"calculation": "a slab", "settings": {"faces": 3, "most_electrons": 3000, "hybrid_electrons": 1650, "states": true, "thickness": 12, "hybrid": true}, "face": "(1 1 0)", "cut": "1 of 2"}, "method": {"name": "a slab, for the crystal as relaxed in r²SCAN+U (U = 2.3 eV on Co)", "program": "dft"}, "notes": ["The remaining notes are on the crystal's structure and ground state.", "In our tests on oxides, the gap in r²SCAN with a U missed measured ones by 0.5 eV on average, and was about as often too wide as too narrow.", "r²SCAN+U can choose the wrong magnetic order, or give one to a crystal that really has none.", "With a U, an order of the d orbitals can distort a crystal far more than it really does."], "structure": {"cell": {"a": 9.822, "b": 5.665, "c": 6.966, "beta": 90.09}, "sites": [["Sr", "2a", 0, 0, 0], ["Sr", "4i", 0.3358, 0, 0.3347], ["Co", "2c", 0, 0, 0.5], ["Nb", "4i", 0.3326, 0, 0.8207], ["O", "2b", 0, 0.5, 0], ["O", "4e", 0.25, 0.25, 0], ["O", "4i", 0.1679, 0, 0.6758], ["O", "8j", 0.0854, 0.2553, 0.328]], "relaxed_in": "r²SCAN+U (U = 2.3 eV on Co)", "starting_structure": "a calculated one from the Alexandria database"}, "ground_state": {"method": "r²SCAN+U", "program": "dft", "energy_above_hull_meV_per_atom": 0, "magnetic_order": "antiferromagnetic"}, "notes_on_the_results": {"notes": ["The slab of (1 1 0) gave no values. A run needed more time or memory than it was given.", "The remaining notes are on the crystal's structure and ground state.", "The crystal's structure is within 0.1 Å of space group P-3m1.", "The crystal's relaxation began in space group P-3m1 with 15 atoms in the primitive cell, and didn't keep that symmetry."]}, "run_times": {"this_calculation": ["The learned potential PET-OMat, first guess at the structure, which DFT may not use (30 atoms): 11 s on 4 vCPUs (AMD EPYC).", "The learned potential PET-OMat, screening and relaxations of candidate slabs, 6 runs: from 7 s (at most 96 atoms) to 9.8 min (at most 96 atoms, 8 faces) on 16 vCPUs (AMD EPYC), summing to 27 min.", "r²SCAN+U relaxation in a fixed cell, 8 runs (spin-polarised): from 1.8 min (30 atoms, 60 k-points, 7 steps) to 20 min (90 atoms, 4 k-points, cell with vacuum, 9 steps) on 16 vCPUs, summing to 72 min.", "r²SCAN+U single point, 16 runs (spin-polarised): from 13 s (30 atoms, 36 k-points) to 51 min (90 atoms, 80 k-points, cell with vacuum) on 16 vCPUs, summing to 1.8 h.", "r²SCAN+U single point with band energies, 4 runs (spin-polarised): from 7 s (30 atoms, 18 k-points, bands at 1 k-point) to 18 min (150 atoms, 6 k-points, bands at 17 k-points, cell with vacuum) on 16 vCPUs, summing to 48 min.", "HSE06 single point with band energies (30 atoms, 18 k-points, bands at 4 k-points, spin-polarised): 2.7 min on 16 vCPUs (Intel Xeon).", "HSE06 single point, with its SCF unconverged (90 atoms, 4 k-points, spin-polarised, cell with vacuum): 15 min on 32 vCPUs (AMD EPYC).", "HSE06 single point, unfinished, 2 runs (90 atoms, 4 k-points, spin-polarised, cell with vacuum): 13 h each on 32 vCPUs (Intel Xeon).", "r²SCAN+U single point, with its SCF unconverged (90 atoms, 12 k-points, spin-polarised, cell with vacuum): 76 min on 16 vCPUs (Intel Xeon).", "r²SCAN+U single point, unfinished (90 atoms, 12 k-points, spin-polarised, cell with vacuum): 20 h on 32 vCPUs (Intel Xeon).", "Together these used 1538 vCPU-hours."]}}